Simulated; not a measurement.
{"formula": "BaAu4In2", "space_group": "I4/mcm", "property": "Mössbauer parameters", "of": {"nucleus": "197Au"}, "method": {"name": "r²SCAN", "program": "dft", "known_error": "Those of linear gold(I) were 11 to 38% too small, and those of square-planar gold(III) up to 1.9 mm/s off, most of all where the measured one is near zero."}, "notes": ["Spin–orbit coupling is left out, which can move the gradients at and beside Au and In. In our tests it moved some heavy elements' by next to nothing, and Bi's in Bi₂Se₃ by over half.", "Where the asymmetry is near 1, the signs and Vzz's axis say little."], "structure": {"cell": {"a": 8.817, "c": 8.456}, "sites": [["Ba", "4a", 0, 0, 0.25], ["Au", "16l", 0.149, 0.649, 0.1647], ["In", "8h", 0.3542, 0.8542, 0]], "relaxed_in": "r²SCAN", "starting_structure": "a calculated one from the Alexandria database"}, "values": {"sites": {"Au": {"isomer_shift_mm_per_s": null, "quadrupole_splitting_mm_per_s": -1.68, "Vzz_1e21_V_per_m2": -14.1, "asymmetry": 0.88, "Vzz_axis": "along its bonds to Au and In"}}}, "ground_state": {"method": "r²SCAN", "program": "dft", "energy_above_hull_meV_per_atom": 47, "magnetic_order": "none"}, "notes_on_the_results": {"notes": ["The parameters are for atoms at rest. Velocities are for the γ ray of 77.3 keV. The splitting has the sign of eQVzz, for the ground level's tabulated quadrupole moment Q of +547 mb (Stone, IAEA, INDC(NDS)-0833, 2021).", "At Au the isomer shift comes out as +2.18 mm/s.", "By Löwdin's projections in the DFT code, Au's d orbitals hold 9.69 electrons, and dxy + dx²−y² − (dxz + dyz)/2 − dz² is +0.04, with z along the axis of Vzz. These counts move charge from anions to cations, so they compare only between sites with like neighbours, and to about 0.03 electron. A positive imbalance makes Vzz more positive, but uneven p orbitals, which aren't counted, often outweigh it.", "The isomer shift is against a source in Pt, from the density at the nucleus by a straight line that is fitted to the measured shifts of 12 sites. It misses those by nearly a fifth of their range, so the shift isn't given as a value."]}, "run_times": {"this_property": ["r²SCAN single point with electric field gradients (14 atoms, 576 k-points): 2.2 min on 4 vCPUs (Intel Xeon).", "r²SCAN single point with electric field gradients on a coarser k-mesh as a check (14 atoms, 256 k-points): 48 s on 4 vCPUs (Intel Xeon).", "r²SCAN single point (14 atoms, 256 k-points): 75 s on 4 vCPUs (Intel Xeon).", "Together these used 17 vCPU-minutes."]}}